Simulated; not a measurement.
{"formula": "TmMgSn", "space_group": "I4/mmm", "property": "Seebeck coefficient against doping and temperature", "of": {"carriers": "holes"}, "method": {"name": "Boltzmann equation at a constant relaxation time, on HSE06's bands without spin–orbit coupling, as our own script fitted them to its levels and r²SCAN's", "program": "Our DFT code and BoltzTraP2 26.3.1", "known_error": "In our tests on five undoped semimetals at 300 K, it had the wrong sign in two, and missed the measured coefficients by 8 to 79 μV/K, while it gave another, Fe₂VAl, a false gap of about 1 eV. In later tests with our DFT code on ScAs and WSi₂, whose bands overlap by over 1 eV, it had the right signs, and missed their small coefficients by up to 7 μV/K. Our only test on a doped crystal whose bands overlap by over 0.1 eV in r²SCAN was Cu₃SbSe₄, which is really a semiconductor, and there it missed measured coefficients by up to 370 μV/K. Those tests were with spin–orbit coupling."}, "notes": ["Each mass is that of one parabolic band with as many holes and the same conductivity or Seebeck coefficient. Those are of the holes alone, and count the undoped crystal's own among them.", "The values without an axis are for grains of all orientations side by side.", "While one sign of carrier conducts, the coefficient depends on how the relaxation time changes with energy, and not on its length. The second set of values has scattering in proportion to the density of states, which in doped crystals missed measurements by more, nearly always falling short, and sometimes had the wrong sign. Among undoped semimetals it had the measured sign in CoSi, NbP, NbAs, TaAs and ScAs, but on r²SCAN's bands not in Fe₂VAl.", "Doping only moves the Fermi level in the static crystal's bands, which is crude at 10²¹ per cm³. Phonon drag and polarons are left out, and whether the crystal can be so doped or so heated isn't calculated.", "The remaining notes are on the crystal's structure and ground state.", "Tm is calculated as trivalent, with its 4f electrons held in the core, so their moment and levels are left out. Its PAW file is pslibrary's, regenerated with an added f projector that was set by agreement with VASP.", "The ground state's values with spin–orbit coupling are our DFT code's without it, plus the changes that VASP finds in r²SCAN, since our DFT code can't add it with our PAW files that hold 4f electrons in the core."], "caution": "Some of these results are doubtful; see the notes after them.", "structure": {"cell": {"a": 4.341, "c": 15.713}, "sites": [["Tm", "4e", 0, 0, 0.1667], ["Mg", "4c", 0, 0.5, 0], ["Sn", "4e", 0, 0, 0.3627]], "relaxed_in": "r²SCAN", "starting_structure": "a calculated one from the Materials Project"}, "values": {"net_doping_per_cm3": [1e+18, 1e+19, 1e+20, 1e+21], "seebeck_coefficient_microvolt_per_K": {"300 K": [1, 1, 1, 0], "600 K": [-1, -1, -1, 1], "900 K": [-1, -1, -1, 1]}, "seebeck_coefficient_with_scattering_by_density_of_states_microvolt_per_K": {"300 K": [6, 6, 7, 6], "600 K": [7, 7, 7, 8], "900 K": [5, 5, 6, 6]}, "seebeck_coefficient_by_axis_microvolt_per_K": {"a": {"300 K": [2, 2, 3, 1], "600 K": [1, 1, 2, 3], "900 K": [2, 2, 2, 4]}, "c": {"300 K": [-7, -7, -7, -6], "600 K": [-12, -12, -12, -12], "900 K": [-15, -15, -15, -15]}}, "conductivity_over_relaxation_time_1e18_per_ohm_m_s": {"300 K": [230, 230, 230, 230], "600 K": [230, 230, 230, 230], "900 K": [230, 230, 230, 230]}, "conductivity_over_relaxation_time_by_axis_1e18_per_ohm_m_s": {"a": {"300 K": [280, 280, 290, 300], "600 K": [290, 290, 290, 290], "900 K": [290, 290, 290, 300]}, "c": {"300 K": [110, 110, 110, 100], "600 K": [110, 110, 110, 110], "900 K": [110, 110, 110, 110]}}, "undoped_seebeck_coefficient_microvolt_per_K": {"300 K": 1, "600 K": -1, "900 K": -1}, "undoped_seebeck_coefficient_with_scattering_by_density_of_states_microvolt_per_K": {"300 K": 6, "600 K": 7, "900 K": 5}, "undoped_seebeck_coefficient_by_axis_microvolt_per_K": {"a": {"300 K": 2, "600 K": 1, "900 K": 2}, "c": {"300 K": -7, "600 K": -12, "900 K": -15}}, "undoped_conductivity_over_relaxation_time_1e18_per_ohm_m_s": {"300 K": 230, "600 K": 230, "900 K": 230}, "undoped_conductivity_over_relaxation_time_by_axis_1e18_per_ohm_m_s": {"a": {"300 K": 280, "600 K": 290, "900 K": 290}, "c": {"300 K": 110, "600 K": 110, "900 K": 110}}, "undoped_carriers_of_each_sign_per_cm3": {"300 K": 2.2e+21, "600 K": 2.2e+21, "900 K": 2.2e+21}, "fermi_level_below_the_valence_band_top_eV": {"300 K": [0.63, 0.63, 0.64, 0.72], "600 K": [0.63, 0.63, 0.64, 0.72], "900 K": [0.63, 0.63, 0.64, 0.72]}, "conductivity_mass_in_electron_masses": {"300 K": [0.53, 0.53, 0.54, 0.57], "600 K": [0.52, 0.52, 0.53, 0.57], "900 K": [0.52, 0.52, 0.53, 0.57]}, "seebeck_mass_in_electron_masses": {"300 K": [0.77, 0.77, 0.81, 0.66], "600 K": [0.64, 0.64, 0.65, 0.68], "900 K": [0.65, 0.66, 0.66, 0.69]}, "highest_power_factor_over_relaxation_time_1e10_W_per_m_K2_s": {"300 K": 0.052, "600 K": 0.015, "900 K": 0.039}, "doping_at_that_power_factor_per_cm3": {"300 K": 4e+20, "600 K": 1e+21, "900 K": 1e+21}, "seebeck_coefficient_at_that_power_factor_microvolt_per_K": {"300 K": 2, "600 K": 1, "900 K": 1}, "overlap_of_these_bands_eV": 1.35}, "ground_state": {"method": "r²SCAN", "program": "our DFT code", "energy_above_hull_meV_per_atom": 0, "magnetic_order_without_4f_moments": "none"}, "notes_on_the_results": {"notes": ["The bands are r²SCAN's, corrected by a fit to HSE06's own levels at 80 k-points. Near the edges the fit misses a point that is left out of it by about 9 meV, on average.", "The bands have an overlap of 1.35 eV, against an overlap of 1.20 eV in r²SCAN. A narrow gap or an overlap can change much with the method, and these results with it. The 4f electrons of Tm are held in the core. That leaves out their moments, which would scatter the carriers, and their levels, which may lie in the gap and trap them.", "Within 0.3 eV of their top, the valence bands have maxima at a point near k = (0.11, 0.11, 0.64) (8 valleys). Here k is in the reciprocal axes of the conventional cell. Valleys with a barrier of under 15 meV between them count as one.", "These bands leave out spin–orbit coupling, which our DFT code can't give with the PAW files that we made to hold 4f in the core. It would change the coefficient wherever it splits or moves a band's edge. In VASP's r²SCAN, the bands have an overlap of 1.18 eV with it, and an overlap of 1.19 eV without.", "BoltzTraP2 interpolated the bands from 672 k-points that symmetry leaves distinct, and misses further points in and around the overlap by about 6 meV.", "If the real crystal has a gap, even HSE06 may leave it too narrow or closed, since the structure was relaxed without one, which can move the bonds that set it.", "The undoped crystal's own electrons and holes change the coefficient by 10 μV/K or more up to 10²¹ per cm³ at 300 K, up to 10²¹ at 600 K and up to 10²¹ at 900 K, and the second set's often at heavier doping and lower temperature too. Those values, of which some even have their sign reversed, hang on the overlap, and on giving electrons and holes the same relaxation time.", "The undoped values hang on the overlap, and the coefficient above all on the assumption that electrons and holes have the same relaxation time. At 600 and 900 K the two sets disagree even in its sign, so the bands alone don't settle it.", "The highest power factor is sought among the dopings of 10¹⁷ to 10²¹ per cm³ that give the coefficient the carriers' own sign, and leave the Fermi level within 0.5 eV of the overlap. At 600 and 900 K it is still rising at one of those limits. At 300, 600 and 900 K its coefficient is under 100 μV/K in size, so the carriers' own conduction of heat would leave a poor thermoelectric.", "The remaining notes are on the crystal's structure and ground state.", "Learned potentials relaxed some other structures of this formula and put them higher, and DFT didn't calculate them, so one may still be lower."]}, "run_times": {"this_property": ["Our DFT code, r²SCAN single point with band energies, 5 runs (6 atoms, 400 k-points): from 10 s (bands at 2 k-points) to 26 s (bands at 177 k-points) on 4 vCPUs (AMD EPYC), summing to 76 s.", "Our DFT code, r²SCAN single point with band energies, 2 runs (6 atoms, 400 k-points): 8 s (bands at 255 k-points) and 10 s (bands at 250 k-points) on 16 vCPUs (AMD EPYC).", "Gaussian-process model of a hybrid's correction to the bands, 4 runs: 1 to 2 s each on 4 vCPUs (Intel Xeon), summing to 6 s.", "Our DFT code, HSE06 single point with band energies, 3 runs (6 atoms, 75 k-points, light settings): from 2.6 min (bands at 20 k-points) to 4.0 min (bands at 28 k-points) on 16 vCPUs (AMD EPYC), summing to 9.5 min.", "BoltzTraP2, band interpolation and Boltzmann transport (6 atoms, 10 bands, 672 irreducible k-points): 25 s on 4 vCPUs (AMD EPYC).", "BoltzTraP2, band interpolation and search for valleys (6 atoms, 10 bands, 672 irreducible k-points): 12 s on 4 vCPUs (Intel Xeon).", "Together these used 2.7 vCPU-hours."]}}